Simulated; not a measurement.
{"formula": "Li2PaO3", "space_group": "Cmmm", "property": "effective masses", "method": {"name": "r²SCAN without spin–orbit coupling or phonons, as the bare bands' conductivity masses, averaged over each edge's carriers at 300 K", "program": "The DFT code and BoltzTraP2 26.3.1", "known_error": "We have no test on magnets or on bands as narrow as its holes', whose masses depend strongly on the functional, and whose real carriers often hop as small polarons."}, "notes": ["A carrier's mass is the harmonic mean over directions.", "The distance to the next band is the least at one k-point, among the states within 0.1 eV of the edge.", "The masses are averaged over magnetic domains.", "The moments are held in their order, which a real crystal may have lost at 300 K. Another order, even of nearly the same energy, can halve or double a heavy mass.", "Values are capped at 50 mₑ. A heavier mass is only rough, and the interpolation's noise can make it far too light.", "In reality an actinide's 5f bands are much changed by spin–orbit coupling and by correlation, which are left out, so the figures for any edge that is made of them are only a rough guide.", "The remaining notes are on the crystal's structure and ground state.", "Few compounds of Pa have been made, so a missing competing phase is likelier than usual.", "A partly filled 5f shell has several states in r²SCAN, and a calculation can end in one that is up to 0.1 eV per atom above the lowest, with another gap and another ranking of the magnetic orders.", "r²SCAN puts the filled 5f levels of protactinium too high and the empty ones too low, so the real gap may be much wider than r²SCAN's, as it was by 1.5 to 2 eV in our tests of three dioxides.", "The ground state's two gaps alone don't show whether spin–orbit coupling has inverted the bands.", "With spin–orbit coupling a gap in r²SCAN is usually too narrow, unless the bands are inverted, so it needn't be nearer the real one than the gap without.", "r²SCAN can choose the wrong magnetic order, or give one to a crystal that really has none."], "caution": "Some of these results are doubtful; see the notes after them.", "structure": {"cell": {"a": 4.52, "b": 9.616, "c": 3.588}, "sites": [["Li", "4i", 0, 0.159, 0], ["Pa", "2c", 0.5, 0, 0.5], ["O", "2d", 0, 0, 0.5], ["O", "4i", 0, 0.355, 0]], "relaxed_in": "r²SCAN", "starting_structure": "a calculated one from the Alexandria database"}, "values": {"electron_mass_mₑ": 0.64, "electron_masses_by_direction_mₑ": {"along b": 0.5, "along c": 0.7, "along a": 0.78}, "electron_density_of_states_mass_mₑ": 0.63, "effective_density_of_conduction_states_at_300_K_per_cm3": 1.3e+19, "distance_to_the_next_conduction_band_of_its_spin_eV": 0.54, "hole_mass_mₑ": 31, "hole_masses_by_direction_mₑ": {"along b": 17, "along a": "over 50", "along c": "over 50"}, "hole_density_of_states_mass_mₑ": 28, "effective_density_of_valence_states_at_300_K_per_cm3": 3.7e+21, "distance_to_the_next_valence_band_of_its_spin_eV": "over 3"}, "ground_state": {"method": "r²SCAN", "program": "dft", "energy_above_hull_meV_per_atom": 45, "magnetic_order": "antiferromagnetic"}, "notes_on_the_results": {"notes": ["Holes: 17.1 mₑ along b, 52 along a and 52 along c, with a harmonic mean of 31.0. Their density-of-states mass, with all bands and valleys, is 27.7 mₑ. At the edge's own wavevector, the next band of its spin lies 4.64 eV lower. Among the states within 0.1 eV of the edge, that vertical distance falls to about 3.99 eV.", "The gap of these bands, 0.43 eV, is well under HSE06's, 1.58, so their edges may be other states than the real ones, or have other shapes.", "The magnetic cell is twice as large as the crystal's primitive cell. That folds the bands, so the next band can be the same one, brought from another wavevector.", "The remaining notes are on the crystal's structure and ground state.", "The ground state's moments on protactinium are the spins alone, without the orbital moments that spin–orbit coupling brings. The real moments on protactinium, and their order, may be quite different, or they may vanish."]}, "run_times": {"this_property": ["r²SCAN single point with band energies, 6 runs (12 atoms, 594 k-points, spin-polarised): from 17 s (bands at 1 k-point) to 43 s (bands at 102 k-points) on 16 vCPUs (Intel Xeon), summing to 2.9 min.", "BoltzTraP2, band interpolation and Boltzmann transport (12 atoms, 4 bands, 356 irreducible k-points): 8 s on 4 vCPUs (AMD EPYC).", "Together these used 47 vCPU-minutes."]}}